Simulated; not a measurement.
{"formula": "RaUO3", "space_group": "Imma", "property": "Bader charges", "method": {"name": "r²SCAN+U (U = 1 eV on uranium), with Bader's analysis of the density", "program": "our DFT code", "known_error": "In our tests on over 100 crystals, our DFT code's and VASP's mean charges of an element differed by 0.01 e in the median, and by about 0.3 e at most, in perchlorates, where our DFT code's match a calculation with all the electrons."}, "notes": ["A Bader charge is not an oxidation state: in a salt it's usually smaller, and in an alloy it also counts how the atoms share the space.", "Our own script averages the atoms' charges, and gives any maximum of the density on a bond between two like atoms of a non-metal or metalloid to those atoms.", "The values leave out spin–orbit coupling.", "The remaining notes are on the crystal's structure and ground state.", "Nearly all the compounds of Ra from which the hull is built are copies of like elements' compounds, so a missing competing phase is likelier than usual.", "The ground state's moments on uranium are the spins alone, without the orbital moments that spin–orbit coupling brings. The real moments on uranium, and their order, may be quite different, or they may vanish.", "In our tests on UO₂, CeO₂ and CeF₃, the gap in r²SCAN+U was about 1 to 3 eV too narrow (against the measured gaps in Chen and Kaltsoyannis, J. Phys. Chem. C 126, 11426, 2022; Lukens et al., Chemical Science, 2023; and Itoh et al., Journal of Luminescence, 2009).", "With spin–orbit coupling a gap in r²SCAN+U is usually too narrow, so it needn't be nearer the real one than the gap without.", "r²SCAN+U can choose the wrong magnetic order, or give one to a crystal that really has none."], "structure": {"cell": {"a": 6.305, "b": 8.909, "c": 6.392}, "sites": [["Ra", "4e", 0, 0.25, 0.4934], ["U", "4a", 0, 0, 0], ["O", "4e", 0, 0.25, 0.938], ["O", "8g", 0.25, 0.0371, 0.25]], "relaxed_in": "r²SCAN+U (U = 1 eV on uranium)", "starting_structure": "a guess, made by putting other elements into another crystal's structure, with its cell estimated from like compounds, by learned potentials and a fit to DFT's volumes"}, "values": {"mean_charges_e": {"Ra": 1.6, "U": 2.52, "O": -1.37}, "mean_basin_volumes_Å3": {"Ra": 27.5, "U": 16.7, "O": 15.2}}, "ground_state": {"method": "r²SCAN+U", "program": "our DFT code", "energy_above_hull_meV_per_atom": 0, "magnetic_order": "antiferromagnetic"}, "notes_on_the_results": {"notes": ["The remaining notes are on the crystal's structure and ground state.", "The crystal's relaxation began in space group Pnma with 20 atoms in the primitive cell, and ended within 0.03 Å of the higher symmetry of space group Imma."]}, "run_times": {"this_property": ["Our DFT code, r²SCAN+U single point with Bader charges (20 atoms, 120 k-points, spin-polarised): 91 s on 16 vCPUs (Intel Xeon)."]}}